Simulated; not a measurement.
{"series": "Cr in the voids of amorphous mononitrides", "what_changes": "the metal", "about": "These values are gathered from the members' own records, and the series may have further members that aren't given here. A pair of members is compared in the methods that have both. The methods disagree on it if two put it in opposite orders, each by more than any stated margin, and it's otherwise too close to tell if one is within that margin. Signs are counted likewise. A percentage is null where the mean size is within the margin. Agreement between methods doesn't show that they're right.", "quantities": [{"quantity": "the mean solution energy of an extra atom that was put into a void, against its element, in eV", "methods_and_checks": ["Plane-wave PAW DFT, on paths that a learned potential proposed, in cells of 100 to 120 atoms that learned potentials quenched. The other methods are single points on them, and PBEsol's and RPBE's are scaled to their own volumes. This missed its check. It rests on three loose measurements of Cu's activation energy, with a mark of 25% on average. The last probably includes the energy of solution, and our mean top over the element is 58% under it. We found no value that we could use for amorphous Ta–N, Ta–Si–N, Ti–Si–N, W–N or a carbide. In 32 scored cases in metallic glasses the same barrier was on average 53% off, and too low in all. So these single hops' barriers and rates shouldn't be taken for those of long-range diffusion. No solution energy was checked. Sites differ, so in nitrides and carbides a case's mean solution energy has a standard error of about 0.24 eV (34% of its typical size), and its mean barrier one of 0.23 eV (18%). In other hosts those are 0.16 eV (26%) and 0.18 eV (16%)."]}, {"quantity": "the mean barrier of the lowest single hop that was found from where it came to rest, in eV", "methods_and_checks": ["Plane-wave PAW DFT, on paths that a learned potential proposed, in cells of 100 to 120 atoms that learned potentials quenched. The other methods are single points on them, and PBEsol's and RPBE's are scaled to their own volumes. This missed its check. It rests on three loose measurements of Cu's activation energy, with a mark of 25% on average. The last probably includes the energy of solution, and our mean top over the element is 58% under it. We found no value that we could use for amorphous Ta–N, Ta–Si–N, Ti–Si–N, W–N or a carbide. In 32 scored cases in metallic glasses the same barrier was on average 53% off, and too low in all. So these single hops' barriers and rates shouldn't be taken for those of long-range diffusion. No solution energy was checked. Sites differ, so in nitrides and carbides a case's mean solution energy has a standard error of about 0.24 eV (34% of its typical size), and its mean barrier one of 0.23 eV (18%). In other hosts those are 0.16 eV (26%) and 0.18 eV (16%)."], "members": [{"member": "amorphous TiN"}, {"member": "amorphous VN"}, {"member": "amorphous NbN"}, {"member": "amorphous MoN"}, {"member": "amorphous TaN"}, {"member": "amorphous WN"}]}, {"quantity": "the mean energy at that hop's top, against the guest's element, in eV", "methods_and_checks": ["Plane-wave PAW DFT, on paths that a learned potential proposed, in cells of 100 to 120 atoms that learned potentials quenched. The other methods are single points on them, and PBEsol's and RPBE's are scaled to their own volumes. This missed its check. It rests on three loose measurements of Cu's activation energy, with a mark of 25% on average. The last probably includes the energy of solution, and our mean top over the element is 58% under it. We found no value that we could use for amorphous Ta–N, Ta–Si–N, Ti–Si–N, W–N or a carbide. In 32 scored cases in metallic glasses the same barrier was on average 53% off, and too low in all. So these single hops' barriers and rates shouldn't be taken for those of long-range diffusion. No solution energy was checked. Sites differ, so in nitrides and carbides a case's mean solution energy has a standard error of about 0.24 eV (34% of its typical size), and its mean barrier one of 0.23 eV (18%). In other hosts those are 0.16 eV (26%) and 0.18 eV (16%)."], "members": [{"member": "amorphous TiN"}, {"member": "amorphous VN"}, {"member": "amorphous NbN"}, {"member": "amorphous MoN"}, {"member": "amorphous TaN"}, {"member": "amorphous WN"}]}]}